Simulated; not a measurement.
{"formula": "LaMn4P12", "space_group": "Im-3", "property": "magnetic moments under pressure", "method": {"name": "r²SCAN, from cells of slightly less and more volume with the shape and atoms relaxed, at 0 K", "program": "dft", "known_error": "In our tests of r²SCAN on three strongly magnetic metals, the net moment's fall with pressure was within 12% of the measured one in two of them, but three times too small in YFe₂, and in 29 crystals whose d ln m/d ln V was 1 or more, another meta-GGA found no magnetic order in half, and typically differed by a factor of two in the rest."}, "notes": ["The remaining notes are on the crystal's structure and ground state.", "r²SCAN can give a metal moments that are too large, or that the real one lacks, and can choose the wrong order."], "caution": "Some of these results are doubtful; see the notes after them.", "structure": {"cell": {"a": 7.973}, "sites": [["La", "2a", 0, 0, 0], ["Mn", "8c", 0.25, 0.25, 0.25], ["P", "24g", 0, 0.146, 0.3547]], "relaxed_in": "r²SCAN", "starting_structure": "a calculated one from the Alexandria database"}, "values": {"log_moment_slope_with_log_volume": 1.74, "hydrostatic_bulk_modulus_GPa": 137}, "ground_state": {"method": "r²SCAN", "program": "dft", "energy_above_hull_meV_per_atom": 63, "magnetic_order": "ferromagnetic"}, "notes_on_the_results": {"notes": ["With 2% less and more volume (steps of 0.02 in ln V), and the shape and atoms relaxed, in the same magnetic order, the pressure changes by +2.87 and −2.61 GPa, which is a bulk modulus of 137 GPa.", "The integral of the spin density's size, which is 0.51 μB per atom, changes by −3.36% when squeezed and by +3.60% when stretched, so d ln m/d ln V is 1.74. The net moment changes by −0.009 and +0.002 μB per formula unit.", "Its elastic constants didn't settle whether the structure is mechanically stable, and these results are for it with its symmetry kept."]}, "run_times": {"this_property": ["r²SCAN relaxation in a fixed cell, 3 runs (17 atoms, 7×7×7 k-mesh, spin-polarised): from 14 s (2 steps) to 29 s (3 steps) on 16 vCPUs (Intel Xeon), summing to 58 s."]}}